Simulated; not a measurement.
{"formula": "ScZr2Ir", "space_group": "Immm", "property": "Bader charges", "method": {"name": "r²SCAN, with Bader's analysis of the density", "program": "our DFT code", "known_error": "In our tests on over 100 crystals, our DFT code's and VASP's mean charges of an element differed by 0.01 e in the median, and by about 0.3 e at most, in perchlorates, where our DFT code's match a calculation with all the electrons."}, "notes": ["A Bader charge is not an oxidation state: in a salt it's usually smaller, and in an alloy it also counts how the atoms share the space.", "Our own script averages the atoms' charges, and gives any maximum of the density on a bond between two like atoms of a non-metal or metalloid to those atoms.", "Electrons between the atoms, as in an electride, count as an atom's unless the density has a maximum there.", "The values leave out spin–orbit coupling."], "structure": {"cell": {"a": 3.415, "b": 4.835, "c": 9.859}, "sites": [["Sc", "2a", 0, 0, 0], ["Zr", "4j", 0.5, 0, 0.2841], ["Ir", "2c", 0.5, 0.5, 0]], "relaxed_in": "r²SCAN", "starting_structure": "a calculated one from the Alexandria database"}, "values": {"mean_charges_e": {"Sc": 1.47, "Zr": 0.57, "Ir": -2.61}, "mean_basin_volumes_Å3": {"Sc": 11.9, "Zr": 19.4, "Ir": 30.7}}, "ground_state": {"method": "r²SCAN", "program": "our DFT code", "energy_above_hull_meV_per_atom": 86, "magnetic_order": "none"}, "run_times": {"this_property": ["Our DFT code, r²SCAN single point with Bader charges (4 atoms, 2,560 k-points): 25 s on 4 vCPUs (AMD EPYC)."]}}